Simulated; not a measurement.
{"formula": "PbSe", "space_group": "Pm-3m", "property": "surface energy and work function", "of": {"face": "(1 0 0)", "termination": "half a plane of Se, with Pb at 1.87 Å beneath it as cut"}, "method": {"name": "r²SCAN+rVV10 on a slab", "program": "dft"}, "notes": ["The cut leaves half of one plane on each side, and a face that ends in a whole plane can have very different values.", "The cut breaks 28.6 Pb–Se (3.24 Å) bonds per nm², besides 7.2 Pb–Pb (3.74 Å) contacts, for the two new faces together.", "The slab is bare and stoichiometric. A learned potential (PET-OMat) chose its cut and starting positions, from which r²SCAN+rVV10 relaxed it, with its middle held.", "The values leave out spin–orbit coupling."], "caution": "Some of these results are doubtful; see the notes after them.", "structure": {"cell": {"a": 3.739}, "sites": [["Pb", "1a", 0, 0, 0], ["Se", "1b", 0.5, 0.5, 0.5]], "relaxed_in": "r²SCAN+rVV10", "starting_structure": "a calculated one from the Materials Project", "slab": {"atoms": 16, "thickness_A": 15.0, "surface_cell": {"a": 5.29, "b": 5.29, "gamma": 90.0}}}, "values": {"surface_energy_J_per_m2": null, "work_function_eV": null}, "ground_state": {"method": "r²SCAN+rVV10", "program": "dft", "energy_above_hull_meV_per_atom": 238, "magnetic_order": "none"}, "notes_on_the_results": {"notes": ["More than 3.5 Å below the face, neighbouring atoms move 0.6 Å against each other as the slab relaxes, so it may no longer be a piece of this crystal. So its figures are unreliable, and none is given as a value.", "The remaining notes are on the crystal's structure and ground state.", "The crystal lies 238 meV per atom above another structure of this formula, a measured one (COD 9011360) in space group Fm-3m.", "Spin–orbit coupling takes the ground state's density of states at the Fermi level from 0.31 to 0.41 per eV per atom."], "on_the_method": {"known_error": "None applies, since it gives no value."}}, "run_times": {"this_property": ["The learned potential PET-OMat, first guess at the structure, which DFT may not use (2 atoms): 11 s on 4 vCPUs (AMD EPYC).", "The learned potential PET-OMat, screening and relaxations of candidate slabs, 3 runs (at most 112 atoms): from 26 s (1 face) to 1.9 min (7 faces) on 16 vCPUs (AMD EPYC), summing to 3.0 min.", "r²SCAN+rVV10 relaxation in a fixed cell, 4 runs (cell with vacuum): from 14 s (16 atoms, 49 k-points, 4 steps) to 34 s (20 atoms, 42 k-points, 6 steps) on 16 vCPUs (AMD EPYC), summing to 82 s.", "r²SCAN+rVV10 single point, 4 runs (cell with vacuum): from 13 s (16 atoms, 121 k-points) to 21 s (20 atoms, 99 k-points) on 16 vCPUs (AMD EPYC), summing to 62 s.", "r²SCAN+rVV10 single point, 3 runs: from 17 s (4 atoms, 2,178 k-points) to 49 s (2 atoms, 4,257 k-points) on 4 vCPUs (AMD EPYC), summing to 97 s.", "r²SCAN+rVV10 single point with band energies (20 atoms, 99 k-points, bands at 22 k-points, cell with vacuum): 44 s on 16 vCPUs (AMD EPYC).", "Together these used 1.8 vCPU-hours.", "These runs were for 4 cuts of its faces together."]}}